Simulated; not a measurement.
{"formula": "MnPd15Au4", "space_group": "P4/mmm", "property": "relaxed structure and formation energy", "method": {"name": "r²SCAN", "program": "dft", "known_error": "On magnetic metals in our tests, it missed measured formation enthalpies by 0.08 eV per atom and volumes by 2% on average. Its competing phases and elements may have used any of our builds. Put on one zero, their energies agreed within 0.13 meV per atom in nine of ten, but about one magnetic run in fifty ended in another state."}, "notes": ["A learned potential took the relaxation's first steps, and DFT finished it. No distortion of lower symmetry was looked for, except any that an order of spins or orbitals brings, so the crystal may be unstable against one.", "The values with spin–orbit coupling rest on a further run, with no atom moved and the spins started along c. All the others leave it out.", "The hull is built from a list of measured and predicted phases of these elements, in the same method. Most of those were relaxed by a learned potential and then loosely by DFT, which in a few left the potential's cell as it was.", "In our tests the cohesive energies of 22 transition metals missed by 0.4 eV per atom on average, and a compound carries its elements' errors in proportion.", "The states at the Fermi level are averaged over about 0.1 eV.", "A label such as Pd1 counts that element's sites, in the structure's order.", "The formation energy is relative to antiferromagnetic δ-Mn (lower in r²SCAN than its usual form), fcc Pd (ferromagnetic in r²SCAN, unlike the real metal; the moments lower that metal by about 10 meV per Pd atom) and fcc Au.", "Our list of phases has no other structure of this formula, so none was compared.", "r²SCAN can give a metal moments that are too large, or that the real one lacks, and can choose the wrong order."], "values": {"formation_energy_eV_per_atom": -0.124, "energy_above_hull_meV_per_atom": 0, "cohesive_energy_eV_per_atom": 4.05, "band_gap_eV": 0.0, "states_at_fermi_level_per_eV_per_atom": 0.93, "unenhanced_sommerfeld_coefficient_mJ_per_K2_per_mol_of_atoms": 2.19, "density_g_per_cm3": 13.14, "volume_Å3_per_atom": 15.42, "magnetic_order": "ferromagnetic", "kind_of_order_is_decided_in_this_method": true, "net_moment_μB_per_formula_unit": 7.61, "formation_energy_with_spin_orbit_eV_per_atom": -0.13, "band_gap_with_spin_orbit_eV": 0.0, "states_at_fermi_level_with_spin_orbit_per_eV_per_atom": 1.02, "dimensions_of_bonding": 3, "is_polar": false, "nearest_neighbours_Å": {"Mn–Pd": 2.74, "Pd–Pd": 2.74, "Pd–Au": 2.79}, "neighbours": {"Mn": "12 Pd (8 at 2.74 and 4 at 2.79 Å) [cuboctahedron]", "Pd1": "8 Pd at 2.74 Å and 4 Mn at 2.79 Å [cuboctahedron]", "Pd2, Pd3, Pd4 and Pd6": "8 Pd at 2.79 to 2.82 Å and 4 Au at 2.79 to 2.81 Å [cuboctahedron]", "Pd5": "2 Mn at 2.74 Å, 8 Pd (2 at 2.74, 4 at 2.79 and 2 at 2.81 Å) and 2 Au at 2.82 Å [cuboctahedron]", "Au1 and Au2": "12 Pd at 2.79 to 2.82 Å [cuboctahedron]"}, "shortest_distances_of_other_pairs_Å": {"Mn–Au": 3.92, "Mn–Mn": 3.94, "Au–Au": 3.94}, "lowest_mixture_of_other_formulas": [{"formula": "MnPd12Au3", "space_group": "P4/mmm", "share_of_atoms": 0.8, "formation_energy_eV_per_atom": -0.14, "structure_is_from": "Alexandria"}, {"formula": "Pd3Au", "space_group": "Pm-3m", "share_of_atoms": 0.2, "formation_energy_eV_per_atom": -0.055, "structure_is_from": "the Materials Project"}], "energy_above_that_mixture_meV_per_atom": -1}, "structure": {"cell": {"a": 3.944, "c": 19.822}, "sites": [["Mn", "1a", 0, 0, 0], ["Pd", "1c", 0.5, 0.5, 0], ["Pd", "2e", 0, 0.5, 0.5], ["Pd", "2h", 0.5, 0.5, 0.1969], ["Pd", "2h", 0.5, 0.5, 0.3997], ["Pd", "4i", 0, 0.5, 0.096], ["Pd", "4i", 0, 0.5, 0.2985], ["Au", "2g", 0, 0, 0.1978], ["Au", "2g", 0, 0, 0.399]], "relaxed_in": "r²SCAN", "before_relaxation": {"source": "a calculated one from the Alexandria database", "space_group": "P4/mmm", "cell": {"a": 3.983, "c": 20.068}, "sites": [["Mn", "1a", 0, 0, 0], ["Pd", "1c", 0.5, 0.5, 0], ["Pd", "2e", 0, 0.5, 0.5], ["Pd", "2h", 0.5, 0.5, 0.1966], ["Pd", "2h", 0.5, 0.5, 0.3995], ["Pd", "4i", 0, 0.5, 0.0955], ["Pd", "4i", 0, 0.5, 0.2982], ["Au", "2g", 0, 0, 0.1973], ["Au", "2g", 0, 0, 0.3989]]}}, "notes_on_the_results": {"notes": ["The relaxed crystal is itself among the listed phases, one from Alexandria."]}, "run_times": {"relaxation_and_ground_state": ["The learned potential PET-OMat, first guess at the structure, which DFT may not use (20 atoms): 17 s on 4 vCPUs (AMD EPYC).", "r²SCAN single point, 11 runs (spin-polarised): from 30 s (20 atoms, 32 k-points) to 9.5 min (40 atoms, 338 k-points) on 4 vCPUs, summing to 24 min.", "r²SCAN single point, 2 runs (spin-polarised, light settings): 6 s (40 atoms, 98 k-points) and 21 s (80 atoms, 64 k-points) on one H100 GPU.", "r²SCAN single point, 2 runs (spin-polarised): 47 s (40 atoms, 98 k-points, light settings) and 51 s (20 atoms, 676 k-points) on 16 vCPUs (AMD EPYC).", "r²SCAN relaxation, 3 runs (spin-polarised): from 21 s (20 atoms, 128 k-points, 5 steps) to 3.7 min (40 atoms, 338 k-points, 4 steps) on 16 vCPUs, summing to 5.3 min.", "r²SCAN single point with band energies (20 atoms, 676 k-points, bands at 96 k-points, spin-polarised): 4.0 min on 4 vCPUs (AMD EPYC).", "r²SCAN single point with density of states (20 atoms, 98 k-points, 784-point k-mesh for the density of states, spin-polarised): 5 s on one H100 GPU.", "r²SCAN+SOC single point with density of states (20 atoms, 98 k-points, 784-point k-mesh for the density of states): 2.2 min on 16 vCPUs (AMD EPYC).", "Together these used 4.3 vCPU-hours and 31 s of an H100."]}}